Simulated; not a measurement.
{"material": "amorphous HfO₂", "defect": "Tl in place of Hf", "method": "These results are calculated by density functional theory, in the hybrid HSE06 unless a key names another functional. The film is modelled by 6 periodic cells, with no surface, which were chosen from 12 for a low energy and a wide gap. First the learned potential PET-MAD-S 1.6 quenched them from the melt at about 70 K/ps, with springs to keep hot anions from pairing. r²SCAN then aged each by keeping whichever of over 100 local disturbances lowered it, and r²SCAN+rVV10 relaxed it to zero stress. Plain r²SCAN then relaxed its atoms once more. Each site is a random Hf atom of a cell. The film only relaxes about the defect, and isn't melted or annealed with it, so an impurity that was there during growth may be bonded otherwise. Our plane-wave PAW DFT code relaxed each charge at fixed volume and spin, first in r²SCAN (500 eV) from distorted starts and from the neighbouring charges' structures, and then in HSE06 (450 eV) from the best of those, at Γ. Spin–orbit coupling and zero-point motion are left out. Charged cells have Kumagai and Oba's correction, and vertical levels that of Gake et al., both in our own code, with the film's dielectric constants from perturbation theory in r²SCAN, at Γ in one to three of its cells.", "known_error": "In our tests, mostly on vacancies, H and main-group guests in oxides and nitrides, a site's thermodynamic level in HSE06 moved by 0.05 eV in VASP at the same structures (root mean square), by 0.2 in a cell four times as large, and by 0.2 with 60% more starts, which moved a mean of six sites by 0.1. Most hardly moved, and a few by 1 eV or more. Those starts moved HSE06's vertical levels by 0.4 eV, and formation energies in both HSE06 and r²SCAN by 0.2, apart from two sites in Si₃N₄. Where we compared them, HSE06's gaps of such cells lay from about 1.5 eV under measured ones (SiO₂ and AlN) to about 1 over (Nb₂O₅), so whether a level near an edge is in a real film's gap isn't settled.", "check_against_measurements": "In HSE06, eleven vertical levels in amorphous oxides were 0.9 eV from measured absorption, photoemission and detrapping energies (root mean square), which misses our bar of 0.6, though an absorption also has the attraction that these leave out. The error in a change was 1.2 eV, against 2.1 for predicting none. HSE06's thermodynamic levels in two silicate glasses failed against redox potentials in melts: under 80% of pairs were in order, and changes were worse than predicting none. A melt compensates each charge and these cells don't, and the errors follow the defect's charge, by about 1 eV for each unit.", "definitions": "A level is the Fermi level at which two relaxed charges are equal in energy, whatever barrier lies between them. A vertical level keeps the atoms of its first charge, and has no attraction between electron and hole. Each method's edges are its own highest filled and lowest empty levels of the same cell with nothing added. They can be tail states, and they and the film's own traps can lie on the miscoordinated atoms that a fast quench leaves. U is the level at which a charge gains an electron less that at which it loses one. It is given only at sites where every carrier is on or beside the defect, and the spin on the Tl changes in both steps with no bond between anions made or broken, so its mean needn't be the difference of the mean levels. A carrier counts as spread if under about half of it lies in a sphere of 15 atoms' volume. So small a cell can't hold a shallow, hydrogen-like state. A state with no unpaired electron is spin-restricted. Each method has its own state of each charge, which is the lowest that it found, except that one with a spread carrier has to be 0.7 eV lower to count, and one with a carrier trapped elsewhere 0.5 eV. Charges that weren't tried can be lower, as the film itself can trap further carriers. A bond is any contact within 0.45 Å of the covalent radii's sum that no third atom bridges at over 80°. Formation energies have the Fermi level at the method's own valence edge, and exchange atoms with hcp Tl and hcp Hf. They leave out what the glass itself gained, where undoing the defect shows a gain. If the Tl held all the change, its formal valence would be the charge plus 4. An atom's spin or share is that in its Voronoi cell.", "charges_tried": ["0", "−1", "−2", "−3"], "site": "6 of 6", "place_angstrom": [1.9, 0.21, 1.03], "bonds_of_the_Hf_that_was_there_in_r2scan": "O at 2.01, O at 2.02, O at 2.11, O at 2.11, O at 2.12, O at 2.17 Å", "the_host_cells_atoms_by_number_of_bonds_in_r2scan": {"Hf": {"5": 1, "6": 12, "7": 19, "8": 4}, "O": {"2": 3, "3": 42, "4": 25, "5": 2}}, "structure_before_relaxing_made_from_the_r2scan_host": {"lattice_angstrom": [[11.318, 0.218, -0.187], [0.216, 10.967, -0.018], [-0.187, -0.018, 10.689]], "positions_angstrom": {"Hf1": [10.1, 7.27, 6.88], "Hf2": [10.08, 7.34, -0.16], "Hf3": [4.22, 4.71, 1.27], "Hf4": [3.18, 8.56, 7.41], "Hf5": [4.3, 5.72, 5.97], "Hf6": [0.74, 1.91, 9.26], "Hf7": [3.31, 7.65, 10.53], "Hf8": [9.92, 6.94, 3.65], "Hf9": [4.31, 1.42, 3.61], "Hf10": [8.03, 4.73, 6.18], "Hf11": [7.99, 10.23, 10.1], "Hf12": [1.18, 5.61, 9.34], "Hf13": [7.8, 1.91, 4.42], "Hf14": [5.63, 3.45, 8.88], "Hf15": [8.94, 9.8, 5.06], "Hf16": [10.22, 3.78, 3.94], "Hf17": [-0.33, 9.79, 8.67], "Hf18": [8.78, 4.35, 9.51], "Hf19": [6.71, 10.39, 2.45], "Hf20": [6.57, 7.14, 8.35], "Hf21": [2.04, 3.28, 3.38], "Hf22": [1.45, 6.5, 2.17], "Hf23": [1.15, 5.49, 5.66], "Hf24": [7.9, 4.55, 2.11], "Hf25": [3.75, 8.6, 3.21], "Hf26": [6.62, 7.55, 4.53], "Hf27": [10.22, 2.08, 1.03], "Hf28": [3.78, 1.9, 6.77], "Hf29": [4.54, -0.04, 9.56], "Hf30": [0.54, 1.5, 5.99], "Hf31": [6.94, 7.34, 1.05], "Hf32": [6.18, 10.42, 6.59], "Hf33": [1.08, 9.06, 5.13], "Hf34": [10.05, 9.96, 1.89], "Hf35": [8.76, 1.84, 7.6], "O36": [9.69, 5.17, 2.56], "O37": [3.11, 9.21, 5.15], "O38": [9.78, 5.43, 5.28], "O39": [1.72, 8.12, 3.36], "O40": [7.88, 0.41, 6.14], "O41": [3.01, 9.28, 1.21], "O42": [3.91, 9.16, 9.28], "O43": [-0.02, 0.03, 1.91], "O44": [1.46, 3.71, 9.03], "O45": [4.67, 6.93, 7.61], "O46": [5.22, 1.12, 5.49], "O47": [6.82, 5.11, 8.75], "O48": [8.09, 9.11, 1.48], "O49": [5.84, 8.35, 2.53], "O50": [0.67, 3.43, 5.29], "O51": [7.43, 2.56, 8.99], "O52": [6.85, 9.63, 4.55], "O53": [2.89, 4.73, 4.82], "O54": [10.83, 1.2, 7.48], "O55": [6.56, 8.44, 6.69], "O56": [8.64, 3.49, 0.59], "O57": [6.64, 10.46, 8.54], "O58": [4.18, 3.32, 2.84], "O59": [8.41, 6.46, 7.53], "O60": [6.31, 1.42, 3.07], "O61": [10.65, 7.96, 8.67], "O62": [4.65, 7.15, 4.48], "O63": [10.56, 7.67, 1.81], "O64": [8.84, 0.55, 0.82], "O65": [4.28, 10.51, 7.26], "O66": [7.81, 4.04, 4.18], "O67": [8.43, 6.07, 0.42], "O68": [6.09, 5.48, 1.71], "O69": [6.28, 10.68, 0.41], "O70": [13.85, 1.58, 2.38], "O71": [8.97, 2.56, 2.78], "O72": [8.68, 7.77, 5.19], "O73": [9.27, 3.87, 7.57], "O74": [4.69, 10.48, 3.01], "O75": [0.48, 5.53, 3.71], "O76": [0.31, 5.68, 7.47], "O77": [3.1, 5.57, 10.33], "O78": [8.67, 10.98, 3.39], "O79": [-0.68, 5.29, -0.74], "O80": [1.95, 1.55, 7.47], "O81": [4.43, 3.86, 7.11], "O82": [10.03, 2.55, 9.59], "O83": [2.17, 4.61, 1.87], "O84": [4.95, 3.51, 10.67], "O85": [4.87, 1.65, 8.45], "O86": [10.4, 9.15, 3.78], "O87": [9.76, 2.22, 5.3], "O88": [2.78, 1.97, 4.98], "O89": [3.51, 6.84, 1.9], "O90": [2.57, 6.8, 6.28], "O91": [0.65, 10.94, 4.84], "O92": [10.21, 9.42, -0.15], "O93": [1.0, 6.91, 0.3], "O94": [5.38, 7.29, 10.3], "O95": [8.98, 0.03, 8.69], "O96": [7.32, 2.83, 6.29], "O97": [11.37, 7.46, 5.24], "O98": [12.01, 2.19, 11.05], "O99": [2.2, 7.41, 8.86], "O100": [10.13, 9.39, 6.61], "O101": [0.15, 2.76, 2.81], "O102": [7.8, 8.15, 9.74], "O103": [3.03, 0.9, 10.38], "O104": [7.86, 6.76, 3.06], "O105": [1.33, 9.34, 7.2], "O106": [0.72, -0.22, 9.83], "O107": [6.39, 5.84, 5.77], "Tl108": [1.9, 0.21, 1.03]}}, "gap_in_hse06_ev": 5.61, "gap_in_r2scan_ev": 4.49, "levels": [{"charges": "0/−1", "above_valence_edge_in_hse06_ev": 1.77, "below_conduction_edge_in_hse06_ev": 3.84, "above_valence_edge_in_r2scan_ev": 1.09, "notes_on_hse06": ["Here a carrier lies mainly on the film's atoms beyond the defect's first neighbours at charge 0, in a trap that the film has anyway or that the defect made."]}, {"charges": "−1/−2", "above_valence_edge_in_hse06_ev": 4.3, "below_conduction_edge_in_hse06_ev": 1.31, "above_valence_edge_in_r2scan_ev": 3.39}, {"charges": "−2/−3", "above_valence_edge_in_hse06_ev": 3.36, "below_conduction_edge_in_hse06_ev": 2.25, "above_valence_edge_in_r2scan_ev": 2.52}, {"charges": "−1/−3", "above_valence_edge_in_hse06_ev": 3.83, "below_conduction_edge_in_hse06_ev": 1.78, "above_valence_edge_in_r2scan_ev": 2.95}], "vertical_levels": [{"from_charge": "−1", "to_charge": "0", "above_valence_edge_in_hse06_ev": 0.32, "below_conduction_edge_in_hse06_ev": 5.29}, {"from_charge": "−1", "to_charge": "−2", "above_valence_edge_in_hse06_ev": 5.56, "below_conduction_edge_in_hse06_ev": 0.05}, {"from_charge": "−2", "to_charge": "−1", "above_valence_edge_in_hse06_ev": 2.89, "below_conduction_edge_in_hse06_ev": 2.72}, {"from_charge": "−2", "to_charge": "−3", "above_valence_edge_in_hse06_ev": 5.02, "below_conduction_edge_in_hse06_ev": 0.59}, {"from_charge": "−3", "to_charge": "−2", "above_valence_edge_in_hse06_ev": 1.2, "below_conduction_edge_in_hse06_ev": 4.41}], "u_by_charge_in_hse06_ev": {"−2": -0.94}, "states_in_hse06": [{"charge": "0", "unpaired_electrons": 1, "carriers": "some trapped elsewhere in the film", "lowest_of_the_charges_tried_at_fermi_levels": "below 1.77 eV", "formation_energy_in_r2scan_ev": 10.28, "bonds_of_the_added_Tl": "O at 2.12, O at 2.13, O at 2.23, O at 2.24, O at 2.25 Å", "atoms_with_most_spin": [{"atom": "O98", "spin": 0.67, "from_the_added_atom_angstrom": 2.8, "bonds": "Hf at 2.08, Hf at 2.10 Å"}, {"atom": "O82", "spin": 0.31, "from_the_added_atom_angstrom": 4.2, "bonds": "Hf at 2.15, Hf at 2.24, Hf at 2.34, Hf at 2.61 Å"}], "other_minima": [{"uncorrected_energy_over_this_in_hse06_ev": 0.87, "unpaired_electrons": 1, "carriers": "on or beside the defect"}], "unpaired_electrons_tried_in_either_method": [1], "starts": {"HSE06": 3, "r²SCAN": 9}, "largest_force_ev_per_angstrom": 0.026, "relaxed_positions_of_atoms_that_moved_over_0.15_angstrom": {"Hf2": [10.23, 7.33, -0.12], "Hf6": [1.0, 1.8, 9.2], "Hf23": [1.17, 5.4, 5.79], "Hf28": [3.67, 2.44, 6.61], "Hf29": [4.39, 0.02, 9.42], "O41": [3.03, 9.09, 1.3], "O42": [3.66, 9.22, 9.4], "O43": [-0.16, 0.16, 1.88], "O44": [1.61, 3.67, 8.76], "O46": [5.01, 1.27, 5.56], "O53": [2.97, 4.35, 5.43], "O55": [6.68, 8.55, 6.75], "O57": [6.57, 10.7, 8.53], "O58": [4.17, 3.42, 3.04], "O63": [10.68, 7.59, 1.86], "O65": [4.31, 10.26, 7.34], "O67": [8.52, 6.2, 0.44], "O69": [6.13, 10.71, 0.36], "O70": [13.9, 1.79, 2.19], "O75": [0.7, 5.37, 3.78], "O80": [2.03, 1.53, 7.34], "O81": [4.69, 4.13, 7.3], "O84": [5.0, 3.4, 10.77], "O85": [4.68, 1.76, 8.27], "O88": [2.6, 1.84, 4.88], "O98": [11.79, 2.68, 10.91], "O99": [2.25, 7.25, 8.84], "O102": [7.63, 8.25, 9.69], "O103": [2.8, 1.06, 10.08], "Tl108": [1.92, 0.03, 1.07]}}, {"charge": "−1", "unpaired_electrons": 0, "lowest_of_the_charges_tried_at_fermi_levels": "above 1.77 eV and below 3.83 eV", "formation_energy_in_r2scan_ev": 11.37, "correction_included_in_hse06_ev": 0.19, "bonds_of_the_added_Tl": "O at 2.14, O at 2.16, O at 2.25, O at 2.26, O at 2.26, O at 2.29 Å", "unpaired_electrons_tried_in_either_method": [0], "starts": {"HSE06": 1, "r²SCAN": 8}, "largest_force_ev_per_angstrom": 0.045, "relaxed_positions_of_atoms_that_moved_over_0.15_angstrom": {"Hf6": [0.87, 1.82, 9.31], "O41": [3.12, 9.16, 1.23], "O43": [-0.15, 0.09, 1.99], "O103": [2.91, 1.01, 10.07]}}, {"charge": "−2", "unpaired_electrons": 1, "carriers": "on or beside the defect", "formation_energy_in_r2scan_ev": 14.76, "correction_included_in_hse06_ev": 0.56, "bonds_of_the_added_Tl": "O at 2.23, O at 2.36, O at 2.36, O at 2.41, O at 2.42, O at 2.46 Å", "atoms_with_most_spin": [{"atom": "Tl108", "spin": 0.43}, {"atom": "O41", "spin": 0.17, "from_the_added_atom_angstrom": 2.4, "bonds": "Hf at 2.02, Hf at 2.09, Tl at 2.36 Å"}], "unpaired_electrons_tried_in_either_method": [1], "starts": {"HSE06": 1, "r²SCAN": 13}, "largest_force_ev_per_angstrom": 0.053, "relaxed_positions_of_atoms_that_moved_over_0.15_angstrom": {"Hf6": [0.93, 1.77, 9.37], "Hf7": [3.42, 7.54, 10.46], "O41": [3.41, 9.01, 1.15], "O43": [-0.31, 0.19, 2.11], "O58": [4.31, 3.45, 2.96], "O70": [13.97, 1.82, 2.38], "O103": [2.86, 1.01, 10.02], "Tl108": [1.87, 0.0, 1.22]}}, {"charge": "−3", "unpaired_electrons": 0, "carriers": "on or beside the defect", "lowest_of_the_charges_tried_at_fermi_levels": "above 3.83 eV", "formation_energy_in_r2scan_ev": 17.28, "correction_included_in_hse06_ev": 0.93, "bonds_of_the_added_Tl": "O at 2.34, O at 2.47, O at 2.55, Hf at 3.11 Å", "other_minima": [{"uncorrected_energy_over_this_in_hse06_ev": 0.11, "unpaired_electrons": 0}], "unpaired_electrons_tried_in_either_method": [0, 2], "starts": {"HSE06": 2, "r²SCAN": 17}, "largest_force_ev_per_angstrom": 0.023, "relaxed_positions_of_atoms_that_moved_over_0.15_angstrom": {"Hf5": [4.36, 5.76, 6.11], "Hf6": [0.97, 1.82, 9.47], "Hf9": [4.46, 1.36, 3.48], "Hf16": [10.4, 3.8, 3.91], "Hf19": [6.53, 10.37, 2.3], "Hf21": [2.19, 3.55, 3.61], "Hf27": [9.96, 2.01, 0.85], "Hf29": [4.42, 0.12, 10.07], "O37": [2.99, 9.03, 5.23], "O41": [3.31, 9.13, 1.27], "O42": [3.87, 9.36, 9.29], "O43": [-0.36, 0.22, 1.9], "O48": [8.13, 9.0, 1.77], "O50": [0.76, 3.55, 5.58], "O53": [2.98, 4.83, 4.93], "O55": [6.67, 8.53, 6.78], "O56": [8.47, 3.55, 0.53], "O57": [6.49, 10.61, 8.66], "O58": [4.08, 3.24, 2.75], "O60": [6.44, 1.39, 3.19], "O64": [8.47, 0.47, 0.81], "O65": [4.25, 10.5, 6.97], "O69": [6.31, 9.71, 0.35], "O70": [16.31, 0.92, 1.14], "O71": [9.13, 2.66, 2.72], "O74": [4.68, 10.34, 3.42], "O75": [0.63, 5.38, 3.77], "O78": [8.85, 11.08, 3.47], "O82": [9.81, 2.47, 9.48], "O85": [4.71, 1.61, 8.54], "O88": [2.88, 1.93, 4.8], "O90": [2.6, 6.74, 6.48], "O92": [10.09, 9.4, -0.04], "O98": [11.67, 2.52, 11.12], "O101": [0.51, 2.52, 3.33], "O103": [2.72, 1.12, 10.18], "O106": [0.48, -0.14, 9.88], "Tl108": [1.94, 0.65, 1.79]}}]}